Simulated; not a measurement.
{"formula": "BaTiTeO6", "space_group": "P-31c", "property": "large polarons", "method": {"name": "r²SCAN, by Fröhlich's model and Feynman's solution of it, from the band masses, the Born charges and the vibrations at Γ", "program": "dft", "known_error": "In our tests on six simple semiconductors and halides, the electrons' coupling lay within 20% of the value that follows from measurements in five (listed by Devreese, arXiv:cond-mat/0004497) and was half of it in CuCl (whose measured phonon we took from memory), and holes, edges of d or f bands and compounds of Pb, Bi or Po weren't tested."}, "notes": ["Spin–orbit coupling is left out. Where an edge is made of the levels of Te, other than s levels, it can change that carrier's mass severalfold, and the other values change with the mass.", "Masses are in electron masses, at the polar phonons' energy from each band edge, and α is the Fröhlich coupling. The model leaves out short-range forces, which can trap a carrier whatever its α.", "The remaining notes are on the crystal's structure and ground state.", "In a wide-gap oxide of Ti, V, Nb, Ta, Mo or W, the gap in r²SCAN is typically 0 to 15% below the measured edge of absorption, by our tests."], "values": {"electron_frohlich_coupling": 4.32, "electron_polaron_binding_meV": 245, "electron_polaron_mass_m_e": null, "hole_frohlich_coupling": null, "hole_polaron_binding_meV": null, "hole_polaron_mass_m_e": null, "mean_longitudinal_polar_phonon_meV": 58}, "structure": {"cell": {"a": 5.233, "c": 11.494}, "sites": [["Ba", "2b", 0, 0, 0], ["Ti", "2c", "1/3", "2/3", 0.25], ["Te", "2d", "2/3", "1/3", 0.25], ["O", "12i", 0.0058, 0.3938, 0.6548]], "relaxed_in": "r²SCAN", "starting_structure": "a calculated one from the Alexandria database"}, "ground_state": {"method": "r²SCAN", "program": "dft", "energy_above_hull_meV_per_atom": 0, "magnetic_order": "none"}, "notes_on_the_results": {"notes": ["ε∞ is 3.70 and ε₀ is 12.8, and 1/ε∞ − 1/ε₀, as a mean over directions, is 0.193. The longitudinal polar modes that screen most lie between 16 and 90 meV. One mean stands for them only roughly.", "Electrons, at Γ: the conductivity mass is 1.1, and α uses ⟨√m⟩² = 1.6, over 2 bands. Summed over the polar modes, α is 4.32, and with a mean phonon of 53 meV the length √(ħ/2mω) is 6.6 Å. The polaron is bound by 245 meV, and its mass is 6.9. With the band's anisotropy, the coupling is taken to add to the polaron's mass as α = 5.85 would in a round band. The bands' mixing, which is left out, would make the polaron heavier. By direction and band, the masses run from about 0.68 to 48 or more, so one mass stands for them only roughly. The polaron's mass counts as no value, since at so strong a coupling it rises steeply with any error in α, and the carrier may trap itself.", "Holes, at Γ: the conductivity mass is 1.9, and α uses ⟨√m⟩² = 1.9. Summed over the polar modes, α is 4.28, and with a mean phonon of 58 meV the length √(ħ/2mω) is 5.8 Å. The polaron is bound by 266 meV, and its mass is 5.9. So heavy a carrier, with so short a length, may really be a small polaron, which this model doesn't describe. None of these numbers for the holes counts as a value, since in r²SCAN another valley at M, or a flat stretch of the band, lies within 0.05 eV of their edge, and the model leaves that out."]}, "run_times": {"this_property": ["r²SCAN DFPT Γ-point phonons, permittivity and Born charges with their ground state (18 atoms, 48 k-points, further k-points of its own for the field's response): 24 s on 16 vCPUs (AMD EPYC).", "r²SCAN single point with band energies (18 atoms, 48 k-points, bands at 56 k-points): 9 s on 16 vCPUs (Intel Xeon).", "r²SCAN single point with band energies, 2 runs (18 atoms, 48 k-points, bands at 6 k-points): 18 to 19 s each on 4 vCPUs (Intel Xeon).", "Together these used 11 vCPU-minutes."]}}